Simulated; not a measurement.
{"formula": "SnH2I2", "space_group": "C2/m", "property": "Bader charges", "method": {"name": "r²SCAN+rVV10, with Bader's analysis of the density", "program": "our DFT code", "known_error": "In our tests on over 100 crystals, our DFT code's and VASP's mean charges of an element differed by 0.01 e in the median, and by about 0.3 e at most, in perchlorates, where our DFT code's match a calculation with all the electrons."}, "notes": ["A Bader charge is not an oxidation state: in a salt it's usually smaller, and in an alloy it also counts how the atoms share the space.", "Our own script averages the atoms' charges, and gives any maximum of the density on a bond between two like atoms of a non-metal or metalloid to those atoms.", "The values leave out spin–orbit coupling.", "The remaining notes are on the crystal's structure and ground state.", "The gap in r²SCAN+rVV10 is typically 20 to 30% too narrow, by our tests."], "structure": {"cell": {"a": 7.65, "b": 11.916, "c": 7.613, "beta": 112.3}, "sites": [["Sn", "4g", 0, 0.1615, 0], ["H", "4i", 0.3262, 0, 0.3428], ["H", "4i", 0.3769, 0, 0.276], ["I", "8j", 0.2492, 0.1757, 0.7482]], "relaxed_in": "r²SCAN+rVV10", "starting_structure": "a calculated one from the Open Quantum Materials Database"}, "values": {"mean_charges_e": {"Sn": 0.93, "H": -0.01, "I": -0.46}, "mean_basin_volumes_Å3": {"Sn": 29.9, "H": 10.5, "I": 51.6}}, "ground_state": {"method": "r²SCAN+rVV10", "program": "our DFT code", "energy_above_hull_meV_per_atom": 65, "magnetic_order": "none"}, "notes_on_the_results": {"notes": ["The basins leave out 4% of the cell, where the density is under 0.001 electrons per bohr³."]}, "run_times": {"this_property": ["Our DFT code, r²SCAN+rVV10 single point with Bader charges (10 atoms, 135 k-points): 14 s on 16 vCPUs (Intel Xeon)."]}}